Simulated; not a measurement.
{"formula": "Cs3Ir2O6", "space_group": "R-3", "property": "refractive index and optical absorption", "method": {"name": "r²SCAN by independent particles, moved to HSE06's gap, without excitons, local fields, phonons or spin–orbit coupling", "program": "dft", "known_error": "In our test on PbTe, whose gap spin–orbit coupling nearly closes, this method falsely made it a solar cell of 28% efficiency."}, "notes": ["Spin–orbit coupling, which is left out, may change the gap and this spectrum.", "The onsets share the error of HSE06's gap. In our one test on a magnet of a 4d or 5d metal HSE06's gap was about 2 eV wider than the measured one, and in 44 magnetic insulators of 3d metals it missed by 0.7 eV on average.", "Coordinates of k are in the reciprocal axes of the conventional cell.", "The remaining notes are on the crystal's structure and ground state.", "With spin–orbit coupling a gap in r²SCAN is usually too narrow, so it needn't be nearer the real one than the gap without.", "The magnetic orders were compared without spin–orbit coupling, which is strong on Ir, and can change which is lowest.", "r²SCAN can choose the wrong magnetic order, or give one to a crystal that really has none."], "caution": "Some of these results are doubtful; see the notes after them.", "values": {"refractive_index_at_long_wavelengths": 2.87, "electronic_permittivity": 8.23, "refractive_index_at_589_nm": 1.81, "refractive_index_at_589_nm_by_polarisation": {"across c": 2.05, "along c": 1.75}, "birefringence_at_long_wavelengths": 2.06, "birefringence_at_589_nm": 0.299, "abbe_number": null, "onset_of_direct_absorption_at_1_per_μm_eV": 1.23, "onset_above_band_gap_eV": 0.01, "onset_of_direct_absorption_at_10_per_μm_eV": 1.23, "direct_absorption_at_589_nm_per_μm": 12, "efficiency_of_an_ideal_solar_cell_0.5_μm_thick_by_direct_absorption_percent": 30.6}, "structure": {"cell": {"a": 11.847, "c": 10.776}, "sites": [["Cs", "18f", 0.0272, 0.3973, 0.3328], ["Ir", "3a", 0, 0, 0], ["Ir", "3b", 0, 0, 0.5], ["Ir", "6c", 0, 0, 0.2502], ["O", "18f", 0.0192, 0.1345, 0.3767], ["O", "18f", 0.0268, 0.1363, 0.8747]], "relaxed_in": "r²SCAN", "starting_structure": "a guess, made by putting other elements into another crystal's structure, and relaxing or resizing it with learned potentials"}, "ground_state": {"method": "r²SCAN", "program": "dft", "energy_above_hull_meV_per_atom": 0, "magnetic_order": "ferrimagnetic"}, "notes_on_the_results": {"notes": ["Spin–orbit coupling takes much of r²SCAN's gap, so this spectrum, which lacks it, may be far from the real one.", "Every transition is moved up by 0.79 eV, which makes the least direct gap 1.23 eV, as in HSE06. That is also its band gap, to within 0.02 eV.", "The transition across r²SCAN's least direct gap, at the zone-boundary point k = (0, 1, 0.5), is weak: its Kane energy 2|p|²/m is 0.20 eV, as a mean over polarisations (0.01 across c and 0.59 along c). Several states lie at each end, and the Kane energy is summed over those at one end. No transition at that point up to 3.0 eV higher has a mean Kane energy of 1 eV. But absorption is strong just above that gap, so the transition across the least direct gap doesn't describe the edge.", "The polarisations' onsets lie close together: their spread, from where one reaches 1 per μm to where all do, is 0.01 eV.", "Up to 8 eV, the mean ε₂, smoothed by 0.1 eV, has 6 peaks, of which the lowest in energy and the most prominent are 22 at 1.3 eV, 2.3 at 3.4 eV, 1.8 at 5.0 eV and 7.6 at 6.7 eV.", "Light of 589 nm lies above the direct gap, so the index there is the real part of a complex one, which we haven't tested and which can change fast with the wavelength. The mean index rises by 0.8987 from 656 to 486 nm, for an Abbe number of 0.9, which doesn't count, since the crystal absorbs at or near those wavelengths.", "Sunlight (AM1.5G) offers 38.8 mA/cm² above the band gap of 1.22 eV, of which a film 500 nm thick on a mirror, with no reflection at its front, absorbs 35.8. With only the radiative loss of a perfect absorber with that gap, a film's efficiency would be 30.6%. That is as uncertain as the absorption near the edge.", "The shift exceeds the gap that it corrects, so the strength of the absorption near the edge is uncertain. Where that absorption is strong, the index is uncertain too, even at long wavelengths. In a magnet one shift for all transitions is crude, and those within an ion's own shell, which colour many such crystals, are missing. Its magnetic order, with its orbitals, has less symmetry than the given structure, and so adds to any difference between polarisations. Domains, or warmth, would average that part out. If p, d or f levels of Ir form a band edge, spin–orbit coupling mixes them, which can brighten a weak or forbidden transition, though not one that parity forbids.", "HSE06 can hold up moments and open a false gap in a compound of a 4d or 5d metal that is really a metal, as many ruthenates and molybdates are.", "The remaining notes are on the crystal's structure and ground state.", "Its opposed Ir moments are equal, as in an antiferromagnet, and it counts as ferrimagnetic only because no symmetry relates their sites.", "In its magnetic order, a distortion shifts atoms by up to 0.03 Å, which is averaged out in the structure that is given.", "Without a U, the gap in r²SCAN of a compound with moments on an open d shell can be several times too narrow."]}, "run_times": {"this_property": ["HSE06 single point with band energies (22 atoms, 3×3×3 k-mesh, bands at 10 k-points, spin-polarised): 4.6 min on 16 vCPUs (Intel Xeon).", "r²SCAN single point with independent-particle optics (22 atoms, 100 k-points, 201 bands, k·p interpolation between the k-points, spin-polarised): 1.7 min on 16 vCPUs (Intel Xeon).", "r²SCAN single point with independent-particle optics (22 atoms, 100 k-points, 1 k-point for the optics, 47 empty bands, spin-polarised): 2.3 min on 16 vCPUs (Intel Xeon).", "Together these used 2.3 vCPU-hours."]}}